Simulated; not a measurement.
{"formula": "Ba5SrTe6", "space_group": "C2/m", "property": "electronic permittivity and Born charges", "method": {"name": "HSE06 perturbation theory, with the ions held, on the structure from r²SCAN+rVV10", "program": "dft", "known_error": "In our tests of HSE06 on 19 crystals without moments, the electronic permittivity was typically 2% from the measured one, and at worst 35% too low."}, "notes": ["The indices and the reflectance, at normal incidence, hold well below the gap and above the vibrations, and the polarisability is by Clausius and Mossotti's relation. A single permittivity is a mean over directions, and the single index and the reflectance follow from the mean electronic permittivity. The principal indices are listed lowest first, and the birefringence is their spread.", "Tensors have x along a and y in the plane of a and b, and a Born tensor is that of the atom at its site's listed position, with a row for each direction of the field. An element's sites are numbered in the structure's order.", "The structure's stability wasn't tested in HSE06.", "The values leave out spin–orbit coupling.", "The remaining notes are on the crystal's structure and ground state.", "The gap in r²SCAN+rVV10 is typically 20 to 30% too narrow, by our tests.", "With spin–orbit coupling a gap in r²SCAN+rVV10 is usually too narrow, so it needn't be nearer the real one than the gap without."], "caution": "Some of these results are doubtful; see the notes after them.", "structure": {"cell": {"a": 8.526, "b": 14.764, "c": 8.524, "beta": 109.49}, "sites": [["Ba", "2a", 0, 0, 0], ["Ba", "4g", 0, 0.3319, 0], ["Ba", "4h", 0, 0.1662, 0.5], ["Sr", "2d", 0, 0.5, 0.5], ["Te", "4i", 0.2563, 0, 0.7464], ["Te", "8j", 0.2447, 0.337, 0.7453]], "relaxed_in": "r²SCAN+rVV10", "starting_structure": "a calculated one from the Alexandria database"}, "values": {"electronic_permittivity": 5.29, "refractive_index": 2.3, "principal_refractive_indices": [2.3, 2.301, 2.301], "birefringence": 0.001, "reflectance_below_the_gap": 0.155, "electronic_polarisability_Å3_per_formula_unit": 71.1, "electronic_permittivity_tensor": [[5.29, 0, 0], [0, 5.29, 0], [0, 0, 5.29]], "born_charges_e": [{"site": "Ba1", "mean": 2.52, "tensor": [[2.54, 0, 0.05], [0, 2.47, 0], [0.05, 0, 2.54]]}, {"site": "Ba2", "mean": 2.52, "tensor": [[2.49, 0, -0.03], [0, 2.52, 0], [-0.02, 0, 2.54]]}, {"site": "Ba3", "mean": 2.52, "tensor": [[2.54, 0, 0], [0, 2.54, 0], [0, 0, 2.47]]}, {"site": "Sr", "mean": 2.39, "tensor": [[2.38, 0, 0], [0, 2.38, 0], [0, 0, 2.41]]}, {"site": "Te1", "mean": -2.49, "tensor": [[-2.48, 0, -0.02], [0, -2.52, 0], [-0.02, 0, -2.49]]}, {"site": "Te2", "mean": -2.5, "tensor": [[-2.51, -0.03, 0.01], [-0.01, -2.49, -0.01], [0.01, -0.01, -2.5]]}]}, "ground_state": {"method": "r²SCAN+rVV10", "program": "dft", "energy_above_hull_meV_per_atom": 6, "magnetic_order": "none"}, "notes_on_the_results": {"notes": ["Those differ slightly, which adds to the error of any difference between the runs, and can by itself fail a check.", "The field's first k-mesh was too coarse, so HSE06's response is from a finer one."]}, "run_times": {"this_property": ["HSE06 single point (12 atoms, 8 k-points): 15 s on 16 vCPUs (AMD EPYC).", "HSE06 DFPT permittivity and Born charges with their ground state (12 atoms, 8 k-points): 9.3 min on 32 vCPUs (AMD EPYC).", "r²SCAN DFPT permittivity and Born charges with their ground state (12 atoms, 8 k-points): 55 s on 16 vCPUs (AMD EPYC).", "r²SCAN DFPT permittivity and Born charges with their ground state (12 atoms, 36 k-points, further k-points of its own for the field's response): 47 s on 16 vCPUs (AMD EPYC).", "HSE06 DFPT permittivity and Born charges with their ground state (12 atoms, 36 k-points, further k-points of its own for the field's response): 3.0 min on 32 vCPUs (AMD EPYC).", "Together these used 7.1 vCPU-hours."]}}